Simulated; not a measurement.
{"material": "amorphous Ti₅₃Si₄₇ oxide", "family": "optical oxide films and glasses", "design": {"base": "Ti", "second": "Si", "second_percent": 47, "third": null, "third_percent": 0, "fourth": null, "fourth_percent": 0}, "nominal_atomic_percent": {"O": 66.67, "Si": 15.67, "Ti": 17.67}, "method": "One cell of this glass, which learned potentials quenched from the melt and DFT then relaxed. One cell's values scatter about the glass's. Springs kept the hot anions from pairing. So fast a quench leaves more disorder than a real glass has, and the composition may really crystallise or unmix. VASP then calculated the cells in r²SCAN+rVV10 at one k-point, without spin. A cell counts as relaxed if no force is over 0.15 eV/Å. A learned potential proposes how the ions follow a strain or a field, and directions in which it slides are pinned. That can leave one cell's modulus a fifth too high. The moduli are Voigt's averages, an upper bound. Neighbours are counted within 1.32 times the cation's usual distance to its three nearest anions, and their means are over the cations. The mean bond length averages each kind of bond's median. The formation energy is from the elements' crystals and molecules, whose runs had their own cutoff and k-meshes, with no correction. The electrons' responses are plain r²SCAN's. The spectrum is of independent electrons on a finer mesh, with the empty bands raised by HSE06's shift. Tauc's line is fitted where α is 30,000 to 200,000 per cm, and no gap is given where it ends well below the cells' lowest transitions. The index is at 633 nm, from ε∞ in a finite field, with that spectrum's dispersion.", "check_against_measurements": {"summary": "Against measurements on dense films and bulk glasses of oxides and oxynitrides, this method's mean error, and its root-mean-square error in a change, were: density 1% low and 5% (45 cases); Young's modulus 18% low and 21% (29 cases); index 1% high and 3% (34 cases); dielectric constant κ 3% low and 37% (76 cases); Tauc gap 13% low and 23% (31 cases, and 1 with no value). Over amorphous materials of all sorts, they were 1% high and 2% for 50 bond lengths, and 1% high and 13% for 53 coordination numbers. No formation energy or thermal conductivity was compared.", "properties": {"density": {"bar": "met", "least_change_taken_as_resolved": "12%"}, "Young's modulus": {"bar": "missed, with an error in a change of 21% (23% among films), against a bar of 11% and 64% for predicting no change", "least_change_taken_as_resolved": "26%"}, "refractive index": {"bar": "missed, with an error in a change of 4.1% among films, against a bar of 3.5% and 19% for predicting no change", "least_change_taken_as_resolved": "7%"}, "dielectric constant κ": {"bar": "missed, with an error in a change of 37% (45% among films), against a bar of 15% and 90% for predicting no change", "least_change_taken_as_resolved": "57%"}, "Tauc gap": {"bar": "missed, with an error in a change of 23%, against a bar of 9% and 39% for predicting no change", "least_change_taken_as_resolved": "26%"}, "mean bond length": {"bar": "missed, with an error in a change of 2.7% among films, against a bar of 2% and 22% for predicting no change", "least_change_taken_as_resolved": "4%"}, "mean coordination number": {"bar": "missed, with an error in a change of 13% (15% among films), against a bar of 10% and 69% for predicting no change", "least_change_taken_as_resolved": "17%"}}}, "atoms_in_the_cell": {"O": 68, "Si": 16, "Ti": 18}, "density_g_per_cm3": 2.93, "youngs_modulus_gpa": 69.899, "mean_coordination": 4.529, "mean_bond_length_angstrom": 1.758, "formation_energy_ev_per_atom": -3.115, "static_dielectric_constant": 10.388, "refractive_index": 1.87, "tauc_gap_ev": 4.345, "bulk_modulus_gpa": 41.309, "shear_modulus_gpa": 28.694, "electronic_dielectric_constant": 3.364, "hse06_gap_between_levels_at_gamma_ev": 4.376, "failures": [], "structure_from_the_learned_potential": {"cubic_cell_side_angstrom": 11.078, "positions_angstrom": {"O": [[9.389, 9.605, 4.417], [2.942, 7.756, 8.652], [2.574, 1.851, 8.923], [9.811, 4.322, 8.973], [1.628, 1.39, 0.943], [4.404, 0.669, 0.313], [9.222, 6.425, 5.747], [7.337, 3.166, 3.227], [6.795, 5.261, 4.792], [0.865, 3.859, 5.137], [10.726, 3.117, 1.768], [2.101, 4.994, 9.09], [2.417, 10.409, 10.092], [6.501, 10.604, 6.018], [8.93, 1.808, 8.899], [8.949, 0.905, 3.377], [9.298, 7.173, 8.559], [8.624, 5.227, 1.323], [7.438, 8.442, 10.705], [9.933, 7.211, 0.072], [0.889, 8.748, 0.516], [3.032, 7.977, 3.109], [6.106, 6.692, 0.943], [4.667, 4.876, 10.108], [3.376, 3.039, 10.814], [10.261, 0.596, 0.993], [0.671, 7.731, 9.216], [2.571, 1.431, 4.392], [9.371, 4.384, 3.865], [7.477, 5.812, 9.911], [1.743, 0.65, 6.697], [9.063, 0.532, 6.088], [0.096, 5.731, 7.076], [6.659, 8.029, 5.805], [6.332, 1.313, 8.167], [7.458, 5.098, 7.412], [6.613, 0.956, 1.953], [5.092, 8.809, 9.604], [2.206, 5.629, 3.883], [5.305, 6.584, 8.171], [7.723, 0.028, 10.763], [8.55, 9.725, 1.904], [8.323, 2.405, 0.741], [4.787, 9.42, 4.467], [3.371, 10.542, 2.638], [2.703, 6.058, 6.581], [2.196, 9.888, 4.856], [5.592, 9.461, 1.491], [0.145, 0.448, 4.58], [9.338, 3.877, 6.289], [9.708, 9.45, 9.858], [4.539, 1.588, 6.121], [4.595, 8.965, 7.039], [11.07, 2.452, 10.336], [0.155, 2.356, 7.781], [3.461, 7.84, 0.362], [10.466, 8.032, 2.591], [5.541, 3.351, 1.274], [6.776, 3.414, 9.732], [8.023, 7.586, 3.314], [5.013, 3.624, 7.84], [3.646, 5.098, 1.523], [1.003, 6.314, 1.469], [7.714, 10.001, 8.396], [3.949, 3.736, 4.739], [4.918, 1.787, 3.378], [6.862, 2.604, 6.025], [2.518, 3.344, 7.073]], "Si": [[5.645, 2.322, 7.073], [10.252, 2.768, 8.984], [10.202, 7.929, 9.645], [0.044, 7.568, 1.205], [4.534, 7.99, 8.326], [6.134, 2.434, 2.457], [3.308, 9.391, 3.777], [0.098, 1.912, 0.781], [1.644, 0.311, 5.116], [8.097, 9.737, 9.962], [4.364, 4.145, 0.47], [1.699, 2.019, 7.531], [5.619, 9.255, 5.836], [9.104, 8.762, 3.067], [3.982, 2.136, 4.688], [9.638, 0.134, 4.63]], "Ti": [[7.559, 1.964, 10.123], [2.216, 8.642, 10.325], [10.482, 4.848, 5.323], [3.37, 3.741, 8.979], [7.806, 6.612, 0.331], [7.675, 6.852, 4.942], [5.317, 8.191, 0.251], [9.019, 3.713, 2.073], [7.626, 0.251, 7.197], [9.23, 5.543, 7.746], [6.232, 5.092, 8.756], [7.803, 3.831, 5.049], [2.505, 4.648, 5.396], [8.568, 0.433, 1.591], [4.921, 11.045, 1.864], [2.612, 6.369, 2.331], [2.779, 1.037, 10.692], [1.618, 6.353, 7.976]]}}, "structure_relaxed_by_dft": {"cubic_cell_side_angstrom": 11.078, "positions_angstrom": {"O": [[9.345, 9.621, 4.409], [2.996, 7.762, 8.658], [2.647, 1.878, 8.942], [9.977, 4.355, 8.876], [1.634, 1.336, 0.992], [4.409, 0.692, 0.314], [9.303, 6.426, 5.733], [7.369, 3.2, 3.187], [6.899, 5.287, 4.807], [0.816, 3.497, 5.295], [10.759, 3.108, 1.771], [2.082, 5.035, 9.125], [2.415, 10.472, 10.029], [6.367, 10.597, 5.894], [8.95, 1.914, 8.958], [8.975, 0.934, 3.362], [9.362, 7.101, 8.489], [8.688, 5.277, 1.35], [7.475, 8.447, 10.683], [9.958, 7.251, 0.032], [0.936, 8.766, 0.488], [2.862, 7.791, 3.181], [6.108, 6.756, 0.972], [4.611, 4.932, 10.224], [3.3, 3.09, 10.891], [10.235, 0.607, 0.951], [0.702, 7.741, 9.176], [2.576, 1.361, 4.323], [9.466, 4.347, 3.805], [7.495, 5.792, 10.016], [1.863, 0.635, 6.682], [8.964, 0.567, 6.059], [0.34, 5.659, 6.889], [6.759, 8.038, 5.808], [6.333, 1.343, 8.061], [7.518, 5.076, 7.529], [6.593, 1.007, 1.94], [5.188, 8.866, 9.538], [1.479, 5.586, 4.172], [5.358, 6.568, 8.245], [7.74, 0.037, 10.725], [8.522, 9.75, 1.887], [8.327, 2.424, 0.741], [4.762, 9.163, 4.392], [3.393, 10.376, 2.588], [2.895, 6.026, 6.646], [2.201, 9.838, 4.834], [5.703, 9.535, 1.441], [0.136, 0.403, 4.661], [9.382, 3.926, 6.219], [9.706, 9.441, 9.749], [4.483, 1.742, 6.092], [4.6, 8.876, 6.978], [0.075, 2.472, 10.348], [0.19, 2.23, 7.814], [3.533, 8.027, 0.29], [10.501, 8.129, 2.552], [5.48, 3.447, 1.344], [6.675, 3.376, 9.797], [8.084, 7.561, 3.255], [4.995, 3.67, 7.889], [3.468, 5.07, 1.701], [0.937, 6.311, 1.485], [7.655, 9.997, 8.348], [3.689, 3.814, 4.659], [4.916, 1.872, 3.405], [6.817, 2.726, 5.976], [2.501, 3.37, 7.142]], "Si": [[5.627, 2.416, 7.04], [10.327, 2.786, 8.994], [10.214, 7.911, 9.574], [0.05, 7.622, 1.167], [4.592, 7.984, 8.324], [6.124, 2.485, 2.462], [3.266, 9.25, 3.748], [0.121, 1.9, 0.788], [1.665, 0.269, 5.11], [8.098, 9.741, 9.908], [4.255, 4.208, 0.585], [1.745, 1.975, 7.556], [5.608, 9.161, 5.766], [9.11, 8.793, 3.037], [3.9, 2.208, 4.645], [9.621, 0.147, 4.637]], "Ti": [[7.582, 1.972, 10.147], [2.242, 8.704, 10.271], [10.689, 4.758, 5.174], [3.372, 3.795, 9.059], [7.818, 6.65, 0.395], [7.78, 6.871, 4.923], [5.363, 8.254, 0.209], [9.048, 3.727, 2.047], [7.5, 0.19, 7.105], [9.287, 5.493, 7.602], [6.266, 5.079, 8.857], [7.892, 3.84, 5.011], [2.355, 4.603, 5.618], [8.556, 0.457, 1.59], [4.918, 11.036, 1.856], [2.3, 6.151, 2.642], [2.777, 1.061, 10.712], [1.68, 6.378, 7.965]]}}, "run_times": ["melt and quench on the learned potential PET-MAD-S 1.6 (with VASP's single points, to correct its pressure), 6 runs (102 atoms): 5,909 to 7,497 s each on 4 vCPUs (AMD EPYC).", "r²SCAN+rVV10 relaxation in VASP, 6 runs (102 atoms): 333 to 2,712 s each on 16 vCPUs (AMD EPYC, Intel Xeon).", "r²SCAN response to a field in VASP, 4 runs (102 atoms): 1,296 to 2,473 s each on 16 vCPUs (AMD EPYC, Intel Xeon).", "r²SCAN response to a field in VASP (again, by damped steps, as the Born charges had missed their sum rule) (102 atoms): 3,188 s on 16 vCPUs (AMD EPYC).", "r²SCAN+rVV10 force constants in VASP, 4 runs (102 atoms): 652 to 913 s each on 16 vCPUs (AMD EPYC, Intel Xeon).", "r²SCAN+rVV10 elastic constants in VASP, 6 runs (102 atoms): 857 to 2,068 s each on 16 vCPUs (AMD EPYC, Intel Xeon).", "HSE06 levels in VASP, 4 runs (102 atoms): 180 to 314 s each on 16 vCPUs (AMD EPYC, Intel Xeon).", "r²SCAN optical spectrum in VASP, 4 runs (102 atoms): 547 to 611 s each on 16 vCPUs (AMD EPYC, Intel Xeon)."]}